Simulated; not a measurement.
{"formula": "CaYMo2O8", "space_group": "I-4", "property": "effective masses", "method": {"name": "r²SCAN+U without spin–orbit coupling or phonons, as the bare bands' conductivity masses, averaged over each edge's carriers at 300 K", "program": "The DFT code and BoltzTraP2 26.3.1"}, "notes": ["A carrier's mass is the harmonic mean over directions.", "The distance to the next band is the least at one k-point, among the states within 0.1 eV of the edge.", "The masses are averaged over magnetic domains.", "The moments are held in their order, which a real crystal may have lost at 300 K. Another order, even of nearly the same energy, can halve or double a heavy mass.", "Values are capped at 50 mₑ. A heavier mass is only rough, and the interpolation's noise can make it far too light.", "These masses can depend strongly on the U, and with the same U two codes differed by a quarter in one of our tests. Real carriers in such a crystal may hop as small polarons, which are left out.", "The remaining notes are on the crystal's structure and ground state.", "The gap in r²SCAN+U may be too narrow, but a U on Mo or W can also open a gap in a crystal that is really a metal.", "r²SCAN+U can choose the wrong magnetic order, or give one to a crystal that really has none.", "A U can give moments to a compound with one d electron that really has none, as it does the metal SrVO₃, and VO₂, whose ions really pair."], "caution": "Some of these results are doubtful; see the notes after them.", "structure": {"cell": {"a": 5.195, "c": 11.231}, "sites": [["Ca", "2a", 0, 0, 0], ["Y", "2c", 0, 0.5, 0.25], ["Mo", "2b", 0, 0, 0.5], ["Mo", "2d", 0, 0.5, 0.75], ["O", "8g", 0.1589, 0.2414, 0.4148], ["O", "8g", 0.1729, 0.7568, 0.8311]], "relaxed_in": "r²SCAN+U (U = 2.7 eV on Mo)", "starting_structure": "a calculated one from the Alexandria database"}, "values": {"electron_mass_mₑ": 5.7, "electron_masses_by_direction_mₑ": {"in the ab plane": 4.2, "along c": 18}, "electron_density_of_states_mass_mₑ": 8.7, "effective_density_of_conduction_states_at_300_K_per_cm3": 6.5e+20, "distance_to_the_next_conduction_band_of_its_spin_eV": 0.02, "hole_mass_mₑ": "over 50", "hole_masses_by_direction_mₑ": {"in the ab plane": "over 50", "along c": "over 50"}, "hole_density_of_states_mass_mₑ": 26, "effective_density_of_valence_states_at_300_K_per_cm3": 3.3e+21, "distance_to_the_next_valence_band_of_its_spin_eV": 2.34}, "ground_state": {"method": "r²SCAN+U", "program": "dft", "energy_above_hull_meV_per_atom": 28, "magnetic_order": "antiferromagnetic"}, "notes_on_the_results": {"notes": ["Holes: 140 mₑ in the ab plane and 90 along c, with a harmonic mean of 120. Their density-of-states mass, with all bands and valleys, is 25.8 mₑ. At the edge's own wavevector, the next band of its spin lies 2.59 eV lower. Among the states within 0.1 eV of the edge, that vertical distance falls to about 2.34 eV.", "The magnetic cell is twice as large as the crystal's primitive cell. That folds the bands, so the next band can be the same one, brought from another wavevector."], "on_the_method": {"known_error": "We have no test on magnets or on bands as narrow as its electrons' and holes', whose masses depend strongly on the functional and the U, and whose real carriers often hop as small polarons."}}, "run_times": {"this_property": ["r²SCAN+U single point with band energies, 4 runs (24 atoms, 128 k-points, spin-polarised): from 78 s (bands at 98 k-points) to 3.0 min (bands at 320 k-points) on 16 vCPUs (AMD EPYC), summing to 10 min.", "BoltzTraP2, band interpolation and Boltzmann transport (24 atoms, 12 bands, 355 irreducible k-points): 7 s on 4 vCPUs (AMD EPYC).", "Together these used 2.7 vCPU-hours."]}}